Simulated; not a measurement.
{"formula": "SrCF", "space_group": "C2/m", "property": "self-trapping of a carrier as a small polaron", "of": {"carrier": "electron"}, "method": {"name": "r²SCAN supercell at one k-point, searched from several distortions in PBEsol, with the carrier's self-interaction avoided by taking its energy from an orbital of the distorted, neutral cell and its forces from a run with a twentieth of it, and corrected for the cell's size", "program": "VASP 6.6.1, with our DFT code for the permittivities, and pydefect 0.10.1 for the correction", "known_error": "In 34 cases in oxides and halides, of which only three were free holes, it agreed with measurement on whether a carrier traps itself."}, "notes": ["The supercell has 48 atoms, and its images lie 9.7 Å apart. In that cell, at one mean-value k-point, away from Γ, VASP relaxed two starting distortions with PBEsol, and then with r²SCAN the lowest that stayed localised. In r²SCAN, at that k-point, the undistorted cell's lowest empty orbital is 48% on Sr, 43% on C and 10% on F, counting only what lies within spheres about the atoms, which would miss much of it if it is s-like. The electron's level is the energy of the lowest empty orbital of the distorted, neutral cell.", "The remaining notes are on the crystal's structure and ground state.", "The gap in r²SCAN is typically 20 to 30% too narrow, by our tests."], "caution": "Some of these results are doubtful; see the notes after them.", "values": {"trapping_energy_eV": null}, "structure": {"cell": {"a": 7.198, "b": 4.097, "c": 7.235, "beta": 95.52}, "sites": [["Sr", "4i", 0.1469, 0, 0.2676], ["C", "4i", 0.453, 0, 0.0682], ["F", "4i", 0.1775, 0, 0.613]], "relaxed_in": "r²SCAN", "starting_structure": "a calculated one from the Alexandria database"}, "ground_state": {"method": "r²SCAN", "program": "our DFT code", "energy_above_hull_meV_per_atom": 16, "magnetic_order": "none"}, "notes_on_the_results": {"notes": ["The numbers below aren't settled, and the electron may not be trapped at all, since it is spread over many atoms, and bound only by the correction for the cell's size.", "The electron traps itself, and gains 0.35 eV over a free one at the conduction-band bottom. Its level lies 1.57 eV below that edge, and the distortion costs 1.22 eV of that. In this small cell the electron is on the verge of spreading out, so these numbers are for the lowest-energy structure in which it stayed localised. The true polaron may be a little wider, with a slightly different energy, and its level's depth is less certain than usual.", "22% of its orbital is on one C, with 22% on another C and 21% in all on two Sr nearby. The first C's bond to C, of 1.25 Å, lengthens by 0.05 Å, and its 5 bonds to Sr, of 2.75 to 3.21 Å, change by between −0.40 and +0.08 Å. The C moves 0.21 Å relative to those neighbours.", "These energies already include pydefect's correction for the cell's small size, mostly for the ions' polarisation beyond it. It lowers the electron's energy by 0.53 eV and deepens its level by 0.99 eV, but those parts depend on the supercell, and only the totals belong to the crystal. The correction uses a high-frequency permittivity of 2.6 to 2.9 by axis, and a static permittivity of 7.3 to 7.4 by axis.", "Hopping barrier: not settled, since at a hop's midpoint the carrier spreads too far for this cell to show whether it is still bound."]}, "run_times": {"this_property": ["Our DFT code, r²SCAN single point (6 atoms, 96 k-points): 5 s on 4 vCPUs (AMD EPYC).", "Our DFT code, r²SCAN DFPT Γ-point phonons, permittivity and Born charges with their ground state (6 atoms, 96 k-points, further k-points of its own for the field's response): 11 s on 16 vCPUs (AMD EPYC).", "pydefect, finite-size charge corrections, 5 runs: 2 to 3 s each on 4 vCPUs, summing to 12 s."]}}